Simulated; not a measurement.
{"formula": "Ba5In4Te4S7", "space_group": "Imm2", "property": "band gap under pressure", "method": {"name": "r²SCAN+rVV10, from cells of slightly less and more volume with the shape and atoms relaxed, at 0 K", "program": "dft", "known_error": "In our tests of r²SCAN on nine mostly stiff crystals without moments, the gap's dE/d ln V was on average 1.0 eV from the measured one and its dE/dP 7 meV per GPa, though a soft crystal's error per GPa can be many times that."}, "notes": ["The slopes leave out spin–orbit coupling, which can change them.", "The remaining notes are on the crystal's structure and ground state.", "The gap in r²SCAN+rVV10 is typically 20 to 30% too narrow, by our tests."], "values": {"gap_slope_with_pressure_meV_per_GPa": 27.8, "gap_slope_with_log_volume_eV": -1.0, "least_direct_gap_slope_with_log_volume_eV": -1.0, "hydrostatic_bulk_modulus_GPa": 36.1}, "structure": {"cell": {"a": 4.391, "b": 39.104, "c": 7.361}, "sites": [["Ba", "2a", 0, 0, 0], ["Ba", "4d", 0, 0.1134, 0.1506], ["Ba", "4d", 0, 0.1846, 0.6505], ["In", "4d", 0, 0.302, 0.6298], ["In", "4d", 0, 0.4458, 0.0092], ["Te", "4d", 0, 0.0893, 0.6524], ["Te", "4d", 0, 0.2407, 0.0633], ["S", "2b", 0, 0.5, 0.1831], ["S", "4d", 0, 0.3418, 0.8835], ["S", "4d", 0, 0.3474, 0.3977], ["S", "4d", 0, 0.4476, 0.6744]], "relaxed_in": "r²SCAN+rVV10", "starting_structure": "a measured one from the Crystallography Open Database"}, "ground_state": {"method": "r²SCAN+rVV10", "program": "dft", "energy_above_hull_meV_per_atom": 1, "band_gap_eV": 1.66, "band_gap_with_spin_orbit_eV": 1.6, "magnetic_order": "none"}, "notes_on_the_results": {"notes": ["With 2% less and more volume (steps of 0.02 in ln V), and the shape and atoms relaxed, the pressure changes by +0.76 and −0.69 GPa, which is a bulk modulus of 36.1 GPa. Each 1% of volume changes a by 0.20%, b by 0.40% and c by 0.40%.", "The r²SCAN+rVV10 gap changes by +20 meV when squeezed and by −20 meV when stretched, so dE/d ln V is −1.00 eV and dE/dP is 27.8 meV per GPa.", "The gap stays direct, so the least direct gap has nearly the same slope."]}, "run_times": {"this_property": ["r²SCAN+rVV10 relaxation in a fixed cell, 6 runs (20 atoms, 80 k-points): from 27 s (1 step) to 82 s (5 steps) on 16 vCPUs, summing to 5.8 min.", "r²SCAN+rVV10 single point with band energies, 3 runs (20 atoms, bands at 24 k-points): from 20 s to 22 s (both of those: 36 k-points) on 16 vCPUs (AMD EPYC), summing to 62 s.", "Together these used 1.8 vCPU-hours."]}}